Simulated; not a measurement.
{"formula": "BaPtO3", "space_group": "C2/m", "property": "orbital make-up of the electronic states", "method": {"name": "r²SCAN, with Löwdin's projections of the states", "program": "our DFT code", "known_error": "In our tests on 61 crystals, our DFT code and VASP agreed within 0.05 eV on a centre and 1 point on a share nine times in ten, but another choice of orbitals often changes a share by 10 to 60% of itself, and typically moves a centre by 0.1 eV, or by 0.3 for an early metal's d and 0.7 for a metal's p."}, "notes": ["Our DFT code projects the states on free atoms' orbitals, made orthogonal by Löwdin's method, and our own script averages over energy, so counts and shares are approximate.", "A shell's centre is the mean energy of the middle 80% of its filled states, over all its element's atoms, and its marks are the means around their 10% and 90% points. Its count includes its share of the bonds, so a formally empty shell has one too.", "What a shell has below the lowest energy that is counted, as in the 2s bands of N, O and F, is left out, so its count can be short.", "Energies are from the valence-band top, and states are counted down to −12 eV, or −17 for Ba 5p. A shell may have gaps between its marks, so its centre is a mean and needn't be a level. Weight in a distant band can pull a mark far out, and the centre too.", "The shares of the highest filled and the lowest empty state are means over any states that are degenerate with them. Those within 0.3 eV can differ, since a flatter band nearby can outweigh that state.", "The rest of the states lies in shells that aren't named, such as most elements' outer s, or in no orbital, as between the atoms. Most metals' empty p shells aren't projected on, so their neighbours' counts and shares take in part of that weight.", "The empty d shell of Ba is projected on for the shares, and not for the counts.", "The d shell of Ba is wide enough to take in part of the neighbours' states, so its weight in the filled states can be too high.", "These states are calculated without spin–orbit coupling, which would split Ba 5p and Pt 5d.", "The remaining notes are on the crystal's structure and ground state.", "In our tests on compounds of Rh, Ir, Pd, Pt or Au with oxygen or a halogen, the gap in r²SCAN was typically 30 to 50% narrower than HSE06's, which may itself be too wide.", "With spin–orbit coupling a gap in r²SCAN is usually too narrow, so it needn't be nearer the real one than the gap without."], "caution": "The crystal's structure or ground state is in some doubt; see the notes after the results.", "values": {"filled_shells": {"Ba 5p": {"electrons_per_atom": 5.9, "centre_eV": -11.55, "lower_mark_eV": -11.9, "upper_mark_eV": -10.2}, "Pt 5d": {"electrons_per_atom": 7.7, "centre_eV": -3.98, "lower_mark_eV": -6.8, "upper_mark_eV": -0.6}, "O 2p": {"electrons_per_atom": 5.0, "centre_eV": -3.41, "lower_mark_eV": -6.5, "upper_mark_eV": -0.9}}, "shares_within_0.3_eV_of_the_valence_band_top_percent": {"O 2p": 53, "Pt 5d": 41, "Ba 5d": 3, "the rest": 3}, "shares_within_0.3_eV_of_the_conduction_band_bottom_percent": {"Pt 5d": 49, "O 2p": 38, "Ba 5d": 4, "the rest": 9}, "shares_of_the_highest_filled_state_percent": {"O 2p": 55, "Pt 5d": 39, "Ba 5d": 3, "the rest": 3}, "shares_of_the_lowest_empty_state_percent": {"Pt 5d": 50, "O 2p": 34, "Ba 5d": 5, "the rest": 11}}, "structure": {"cell": {"a": 10.002, "b": 5.716, "c": 15.691, "beta": 102.76}, "sites": [["Ba", "4i", 0.1256, 0, 0.4285], ["Ba", "4i", 0.2977, 0, 0.7521], ["Ba", "4i", 0.3425, 0, 0.0789], ["Pt", "2a", 0, 0, 0], ["Pt", "2d", 0, 0.5, 0.5], ["Pt", "4i", 0.0193, 0, 0.1791], ["Pt", "4i", 0.3984, 0, 0.3207], ["O", "4i", 0.1424, 0, 0.9262], ["O", "4i", 0.186, 0, 0.2803], ["O", "4i", 0.4091, 0, 0.6046], ["O", "8j", 0.087, 0.2239, 0.0985], ["O", "8j", 0.0866, 0.2587, 0.7719], ["O", "8j", 0.1213, 0.2725, 0.5822]], "relaxed_in": "r²SCAN", "starting_structure": "a calculated one from the Alexandria database"}, "ground_state": {"method": "r²SCAN", "program": "our DFT code", "energy_above_hull_meV_per_atom": 29, "magnetic_order": "none"}, "notes_on_the_results": {"notes": ["The highest energy at which Ba 5p holds most of the states is −11.13 eV, and the next band begins 3.55 eV above that.", "The remaining notes are on the crystal's structure and ground state.", "The crystal lies 29 meV per atom above another structure of this formula, one built by analogy with a form of BaMnO₃, in space group P6_3cm.", "The ground state's band edges weren't searched for again with spin–orbit coupling, so its gap with that may be too wide."]}, "run_times": {"this_property": ["Our DFT code, r²SCAN single point with density of states, 2 runs (30 atoms, 5×5×5 k-mesh, 12×12×12 k-mesh for the density of states): 8.1 to 14 min each on 16 vCPUs.", "Of these, the runs added for the analysis of the shells (methods run: r²SCAN) used 3.7 vCPU-hours.", "Of these, the runs added for the analysis of the band edges (methods run: r²SCAN) used 2.2 vCPU-hours.", "A calculation may also rest on runs that weren't added for it."]}}